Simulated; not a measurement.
{"formula": "Pd5TlAs", "space_group": "P4/mmm", "property": "shifts of the vibrations at Γ with pressure", "method": {"name": "harmonic modes at Γ, from force constants by perturbation theory in r²SCAN, in cells with 2% less and more volume, with the shape and atoms relaxed", "program": "The DFT code, with our own scripts for the modes and their slopes", "known_error": "In our only test on a metal, Sb, the slope was nearly twice the measured one, while in 14 insulators without moments, half of 62 measured slopes, all under 10 cm⁻¹ per GPa, were met within 0.4."}, "notes": ["A Grüneisen parameter is −d ln ν/d ln V, and a slope is that times the frequency over the bulk modulus, both at zero pressure and 0 K.", "In our tests, two codes' Grüneisen parameters differed by up to 0.15 for lines above 170 cm⁻¹, and mostly by up to 0.4 for those from 90 to 150, and none under 90 was compared. For a line near 90 cm⁻¹ that pressure softens fast, they were −5.9 and −4.4.", "In our tests on 20 non-magnetic metals in r²SCAN, 1.5 times the k-points along each axis changed the highest line's Grüneisen parameter by 3% or less in 18, and by 10 and 14% in the other two.", "The k-points can move a metal's low modes far: in our tests a denser mesh raised one by half in one metal, and made a large imaginary one real in another.", "The vibrations are calculated without spin–orbit coupling, which can shift them with such heavy atoms."], "caution": "Some of these results are doubtful; see the notes after them.", "structure": {"cell": {"a": 4.03, "c": 7.114}, "sites": [["Pd", "1a", 0, 0, 0], ["Pd", "4i", 0, 0.5, 0.2928], ["Tl", "1c", 0.5, 0.5, 0], ["As", "1b", 0, 0, 0.5]], "relaxed_in": "r²SCAN", "starting_structure": "a calculated one from the Materials Project"}, "values": {"highest_mode_slope_cm-1_per_GPa": 3.7, "highest_mode_gruneisen_parameter": 2.5, "least_gruneisen_parameter_of_modes_from_50_cm-1": 2.09, "modes": [{"frequency_cm-1": 78, "symmetry": "Eg", "allowed_in": "Raman", "gruneisen_parameter": 2.7, "slope_cm-1_per_GPa": 1.4, "kinetic_energy_and_motion": "Pd 100%"}, {"frequency_cm-1": 81, "symmetry": "Eu", "allowed_in": "infrared", "gruneisen_parameter": 2.8, "slope_cm-1_per_GPa": 1.5, "kinetic_energy_and_motion": "Tl 51%, Pd 37%"}, {"frequency_cm-1": 99, "symmetry": "A2u", "allowed_in": "infrared", "gruneisen_parameter": 2.9, "slope_cm-1_per_GPa": 1.9, "kinetic_energy_and_motion": "Tl 59%, Pd 40%"}, {"frequency_cm-1": 114, "symmetry": "B2u", "allowed_in": "neither Raman nor infrared", "gruneisen_parameter": 2.6, "slope_cm-1_per_GPa": 1.9, "kinetic_energy_and_motion": "Pd 100%"}, {"frequency_cm-1": 126, "symmetry": "Eu", "allowed_in": "infrared", "gruneisen_parameter": 2.3, "slope_cm-1_per_GPa": 1.9, "kinetic_energy_and_motion": "Pd 86%"}, {"frequency_cm-1": 142, "symmetry": "B1g", "allowed_in": "Raman", "gruneisen_parameter": 2.4, "slope_cm-1_per_GPa": 2.3, "kinetic_energy_and_motion": "Pd 100%"}, {"frequency_cm-1": 151, "symmetry": "Eu", "allowed_in": "infrared", "gruneisen_parameter": 2.5, "slope_cm-1_per_GPa": 2.5, "kinetic_energy_and_motion": "Pd 60%, As 21%, Tl 19%"}, {"frequency_cm-1": 152, "symmetry": "A1g", "allowed_in": "Raman", "gruneisen_parameter": 2.5, "slope_cm-1_per_GPa": 2.5, "kinetic_energy_and_motion": "Pd 100%"}, {"frequency_cm-1": 152, "symmetry": "A2u", "allowed_in": "infrared", "gruneisen_parameter": 2.9, "slope_cm-1_per_GPa": 2.9, "kinetic_energy_and_motion": "Pd 80%, Tl 15%"}, {"frequency_cm-1": 175, "symmetry": "Eg", "allowed_in": "Raman", "gruneisen_parameter": 2.55, "slope_cm-1_per_GPa": 2.9, "kinetic_energy_and_motion": "Pd 100%"}, {"frequency_cm-1": 226, "symmetry": "A2u", "allowed_in": "infrared", "gruneisen_parameter": 2.09, "slope_cm-1_per_GPa": 3.1, "kinetic_energy_and_motion": "As 86%; stretches Pd–As"}, {"frequency_cm-1": 227, "symmetry": "Eu", "allowed_in": "infrared", "gruneisen_parameter": 2.5, "slope_cm-1_per_GPa": 3.7, "kinetic_energy_and_motion": "Pd 52%, As 48%; stretches Pd–As"}], "bulk_modulus_GPa": 152, "percent_change_of_axes_for_1_percent_of_volume": {"a": 0.32, "c": 0.35}}, "ground_state": {"method": "r²SCAN", "program": "dft", "energy_above_hull_meV_per_atom": 0, "magnetic_order": "none"}, "notes_on_the_results": {"notes": ["If it's really a metal, free electrons largely hide the infrared lines.", "A separate calculation of its harmonic spectrum, by frozen waves, found no imaginary mode at its own wavevectors."]}, "run_times": {"this_property": ["r²SCAN relaxation in a fixed cell, 5 runs (7 atoms, 720 k-points): from 5 s (1 step) to 10 s (3 steps) on 16 vCPUs (Intel Xeon), summing to 34 s.", "r²SCAN DFPT Γ-point phonons with their ground state, 3 runs (7 atoms, 720 k-points): 8.4 to 10 min each on 16 vCPUs (Intel Xeon), summing to 27 min.", "Together these used 7.3 vCPU-hours."]}}